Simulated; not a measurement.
{"material": "Al₃Sc(111) on MoSi₂(101) (molybdenum disilicide structure)", "family": "metal films on silicides and a germanide", "design": {"metal": "Al3Sc(111)", "substrate": "MoSi2(101)"}, "interface": "Al₃Sc(111) on MoSi₂(101) (molybdenum disilicide structure)", "metal_structure": "L1₂", "model": "A clean film on a clean face, at 0 K. It is strained to a common cell with at least six of its atoms to a layer, and never to a smaller one or a multiple of that, even where the two lattices match, so it usually meets the face at many different sites. The work of adhesion is the work to part them, or twice the metal's surface energy if that is less. The contact angle follows from it by the Young–Dupré equation.", "method": "r²SCAN+rVV10 with PAW at 450 eV, in the DFT code. The learned potential PET-MAD searched for the face's reconstruction and the film's placing, and DFT relaxed the lowest that it found, with the ceramic's lower half held and the film's outer layers rigid. There is no dipole correction. Each material's crystal and surface energy, and an insulator's band edges, were calculated once beforehand, and aren't among this design's timed runs.", "check_against_measurements": {"summary": "No measurement of wetting was found for these crystals, so the values are unchecked. On insulating oxides and halides, the same method's changes were 0.73 J/m² off, against 0.84 for predicting none.", "properties": {}}, "warnings": ["The film is perfectly ordered, and none of its elements is let gather at a face. Its contact angle is only formal."], "work_of_adhesion_J_per_m2": 2.77, "work_to_part_J_per_m2": 2.77, "work_to_part_before_sides_relax_J_per_m2": 3.08, "work_to_part_by_PET_MAD_J_per_m2": 2.38, "given_back_as_sides_relax_J_per_m2": {"film": 0.23, "ceramic": 0.09}, "contact_angle_degrees": 33, "metal_surface_energy_J_per_m2": 1.5, "ceramic_surface_energy_mean_of_both_faces_J_per_m2": 2.61, "first_layer_above_highest_ceramic_atom_angstrom": 1.92, "first_layer_to_nearest_ceramic_atom": {"Al–Si": {"least_angstrom": 2.39, "mean_angstrom": 2.53, "film_atoms": 15, "film_atoms_near_the_least": 15, "near_means_within_angstrom": 0.35}, "Al–Mo": {"least_angstrom": 2.74, "mean_angstrom": 3.13, "film_atoms": 15, "film_atoms_near_the_least": 8, "near_means_within_angstrom": 0.35}, "Sc–Si": {"least_angstrom": 2.57, "mean_angstrom": 2.71, "film_atoms": 5, "film_atoms_near_the_least": 4, "near_means_within_angstrom": 0.35}, "Sc–Mo": {"least_angstrom": 3.06, "mean_angstrom": 3.31, "film_atoms": 5, "film_atoms_near_the_least": 3, "near_means_within_angstrom": 0.35}}, "in_the_top_angstrom_of_a_cell_of_the_bare_face": "1 Si and 1 Mo", "area_angstrom2": 148.4, "film_principal_strains": [0.0596, -0.0283], "angle_as_laid_between_film_shortest_in_plane_bond_and_face_shortest_repeat_degrees": 25.0, "k_mesh": [3, 2, 1], "crystals": ["MoSi₂ is indexed in I4/mmm, with a = 3.197 Å, c = 7.811 Å, as DFT relaxed it. It started from the Crystallography Open Database's entry 1010282, which PET-MAD relaxed first.", "Al₃Sc is indexed in Pm-3m, with a = 4.079 Å, as DFT relaxed it. It started from the Materials Project's entry mp-2121, which PET-MAD relaxed first."], "structure_relaxed_by_PET_MAD": {"cell_angstrom": [[-5.628, 8.968, 0.0], [-14.67, -2.989, 0.0], [0.0, 0.0, 27.671]], "elements": ["Si", "Si", "Si", "Si", "Si", "Si", "Si", "Si", "Si", "Si", "Si", "Mo", "Mo", "Mo", "Mo", "Mo", "Mo", "Mo", "Mo", "Mo", "Mo", "Mo", "Si", "Si", "Si", "Si", "Si", "Si", "Si", "Si", "Si", "Si", "Si", "Si", "Si", "Si", "Si", "Si", "Si", "Si", "Si", "Si", "Si", "Si", "Mo", "Mo", "Mo", "Mo", "Mo", "Mo", "Mo", "Mo", "Mo", "Mo", "Mo", "Si", "Si", "Si", "Si", "Si", "Si", "Si", "Si", "Si", "Si", "Si", "Si", "Si", "Si", "Si", "Si", "Si", "Si", "Si", "Si", "Si", "Si", "Mo", "Mo", "Mo", "Mo", "Mo", "Mo", "Mo", "Mo", "Mo", "Mo", "Mo", "Si", "Si", "Si", "Si", "Si", "Si", "Si", "Si", "Si", "Si", "Si", "Al", "Al", "Al", "Al", "Al", "Al", "Al", "Al", "Al", "Al", "Al", "Al", "Al", "Al", "Al", "Sc", "Sc", "Sc", "Sc", "Sc", "Al", "Al", "Al", "Al", "Al", "Al", "Al", "Al", "Al", "Al", "Al", "Al", "Al", "Al", "Al", "Sc", "Sc", "Sc", "Sc", "Sc", "Al", "Al", "Al", "Al", "Al", "Al", "Al", "Al", "Al", "Al", "Al", "Al", "Al", "Al", "Al", "Sc", "Sc", "Sc", "Sc", "Sc", "Al", "Al", "Al", "Al", "Al", "Al", "Al", "Al", "Al", "Al", "Al", "Al", "Al", "Al", "Al", "Sc", "Sc", "Sc", "Sc", "Sc"], "positions_angstrom": [[-3.292, 1.248, 5.5], [-7.804, 1.248, 5.5], [-12.317, 1.248, 5.5], [-16.83, 1.248, 5.5], [-6.672, 4.237, 5.5], [-11.185, 4.237, 5.5], [-15.697, 4.237, 5.5], [-5.54, 7.227, 5.5], [-10.052, 7.227, 5.5], [-8.937, -1.742, 5.5], [-13.449, -1.742, 5.5], [-15.744, -0.874, 6.389], [-5.586, 2.116, 6.389], [-10.099, 2.116, 6.389], [-14.612, 2.116, 6.389], [-4.454, 5.105, 6.389], [-8.967, 5.105, 6.389], [-13.479, 5.105, 6.389], [-17.992, 5.105, 6.389], [-7.834, 8.095, 6.389], [-6.719, -0.874, 6.389], [-11.231, -0.874, 6.389], [-20.293, 5.977, 7.295], [-4.507, -0.002, 7.295], [-9.02, -0.002, 7.295], [-13.532, -0.002, 7.295], [-3.375, 2.987, 7.295], [-7.887, 2.987, 7.295], [-12.4, 2.987, 7.295], [-16.912, 2.987, 7.295], [-6.755, 5.977, 7.295], [-11.268, 5.977, 7.295], [-15.78, 5.977, 7.295], [-2.243, 0.85, 8.276], [-6.755, 0.85, 8.276], [-11.268, 0.85, 8.276], [-15.78, 0.85, 8.276], [-5.623, 3.839, 8.276], [-10.136, 3.839, 8.276], [-14.648, 3.839, 8.276], [-4.491, 6.829, 8.276], [-9.003, 6.829, 8.276], [-13.516, 6.829, 8.276], [-12.4, -2.14, 8.276], [-14.654, -1.287, 9.281], [-4.496, 1.703, 9.281], [-9.009, 1.703, 9.281], [-13.521, 1.703, 9.281], [-3.364, 4.692, 9.281], [-7.876, 4.692, 9.281], [-12.389, 4.692, 9.281], [-16.902, 4.692, 9.281], [-6.744, 7.682, 9.281], [-11.257, 7.682, 9.281], [-10.141, -1.287, 9.281], [-2.249, 2.561, 10.306], [-6.763, 2.558, 10.277], [-11.273, 2.576, 10.284], [-15.788, 2.537, 10.261], [-5.635, 5.545, 10.243], [-10.146, 5.562, 10.289], [-14.667, 5.56, 10.286], [-19.161, 5.572, 10.284], [-3.384, -0.425, 10.289], [-7.902, -0.435, 10.296], [-12.415, -0.432, 10.303], [-1.082, 0.428, 11.234], [-5.605, 0.428, 11.268], [-10.115, 0.432, 11.255], [-14.626, 0.42, 11.292], [-4.487, 3.386, 11.215], [-8.99, 3.409, 11.222], [-13.524, 3.389, 11.191], [-18.01, 3.395, 11.187], [-7.849, 6.398, 11.229], [-12.356, 6.404, 11.242], [-16.88, 6.4, 11.258], [-3.383, 1.301, 12.223], [-7.88, 1.27, 12.207], [-12.372, 1.325, 12.212], [-16.901, 1.27, 12.272], [-6.749, 4.274, 12.176], [-11.299, 4.291, 12.25], [-15.815, 4.215, 12.156], [-5.588, 7.25, 12.148], [-10.107, 7.258, 12.235], [-9.02, -1.71, 12.259], [-13.515, -1.705, 12.279], [-15.89, -0.898, 13.151], [-5.734, 2.201, 13.074], [-10.132, 2.22, 13.08], [-14.66, 2.164, 13.135], [-4.537, 5.118, 12.954], [-9.009, 5.095, 13.062], [-13.662, 5.064, 12.971], [-18.067, 5.101, 13.02], [-7.84, 8.091, 13.033], [-6.768, -0.88, 13.062], [-11.306, -0.808, 13.067], [-18.063, 6.38, 15.108], [-18.193, 12.108, 14.505], [-13.462, 9.207, 14.977], [-28.495, 12.282, 15.151], [-23.695, 9.088, 14.473], [-15.638, 7.619, 15.117], [-16.073, 13.596, 15.08], [-25.643, 7.454, 15.361], [-20.516, 4.721, 14.866], [-21.302, 10.135, 15.155], [-21.129, 13.82, 14.81], [-15.942, 10.639, 15.428], [-10.711, 7.766, 15.042], [-26.064, 10.867, 15.052], [-20.496, 7.504, 15.235], [-18.395, 9.294, 15.07], [-12.98, 6.18, 15.213], [-13.518, 12.075, 14.942], [-23.025, 6.268, 15.29], [-23.478, 12.188, 15.014], [-19.949, 9.174, 17.471], [-14.778, 6.159, 17.432], [-15.179, 12.183, 17.465], [-24.683, 6.211, 17.547], [-25.159, 12.179, 17.408], [-17.605, 10.679, 17.491], [-12.378, 7.736, 17.462], [-27.541, 10.695, 17.4], [-22.289, 7.742, 17.52], [-17.123, 4.714, 17.392], [-17.374, 7.705, 17.454], [-17.786, 13.6, 17.462], [-12.638, 10.728, 17.471], [-22.124, 4.682, 17.489], [-22.579, 10.757, 17.482], [-20.173, 12.158, 17.278], [-14.954, 9.126, 17.502], [-9.866, 6.227, 17.471], [-24.897, 9.225, 17.405], [-19.732, 6.126, 17.482], [-16.663, 9.21, 19.816], [-11.478, 6.22, 19.816], [-26.591, 9.21, 19.816], [-21.405, 6.22, 19.816], [-21.848, 12.199, 19.816], [-19.034, 7.715, 19.816], [-19.477, 13.694, 19.816], [-14.292, 10.704, 19.816], [-23.776, 4.726, 19.816], [-24.22, 10.704, 19.816], [-19.256, 10.705, 19.816], [-14.07, 7.715, 19.816], [-14.513, 13.694, 19.816], [-23.998, 7.715, 19.816], [-18.813, 4.726, 19.816], [-16.442, 6.22, 19.816], [-16.884, 12.199, 19.816], [-11.699, 9.21, 19.816], [-26.812, 12.199, 19.816], [-21.627, 9.21, 19.816], [-18.096, 6.22, 22.171], [-18.539, 12.199, 22.171], [-13.354, 9.21, 22.171], [-28.467, 12.199, 22.171], [-23.281, 9.21, 22.171], [-15.725, 7.715, 22.171], [-16.168, 13.694, 22.171], [-25.653, 7.715, 22.171], [-20.467, 4.726, 22.171], [-20.91, 10.704, 22.171], [-21.132, 13.694, 22.171], [-15.946, 10.704, 22.171], [-10.761, 7.715, 22.171], [-25.874, 10.704, 22.171], [-20.689, 7.715, 22.171], [-18.318, 9.21, 22.171], [-13.132, 6.22, 22.171], [-13.575, 12.199, 22.171], [-23.06, 6.22, 22.171], [-23.503, 12.199, 22.171]]}, "structure_relaxed_by_DFT": {"cell_angstrom": [[-5.628, 8.968, 0.0], [-14.67, -2.989, 0.0], [0.0, 0.0, 27.671]], "elements": ["Si", "Si", "Si", "Si", "Si", "Si", "Si", "Si", "Si", "Si", "Si", "Mo", "Mo", "Mo", "Mo", "Mo", "Mo", "Mo", "Mo", "Mo", "Mo", "Mo", "Si", "Si", "Si", "Si", "Si", "Si", "Si", "Si", "Si", "Si", "Si", "Si", "Si", "Si", "Si", "Si", "Si", "Si", "Si", "Si", "Si", "Si", "Mo", "Mo", "Mo", "Mo", "Mo", "Mo", "Mo", "Mo", "Mo", "Mo", "Mo", "Si", "Si", "Si", "Si", "Si", "Si", "Si", "Si", "Si", "Si", "Si", "Si", "Si", "Si", "Si", "Si", "Si", "Si", "Si", "Si", "Si", "Si", "Mo", "Mo", "Mo", "Mo", "Mo", "Mo", "Mo", "Mo", "Mo", "Mo", "Mo", "Si", "Si", "Si", "Si", "Si", "Si", "Si", "Si", "Si", "Si", "Si", "Al", "Al", "Al", "Al", "Al", "Al", "Al", "Al", "Al", "Al", "Al", "Al", "Al", "Al", "Al", "Sc", "Sc", "Sc", "Sc", "Sc", "Al", "Al", "Al", "Al", "Al", "Al", "Al", "Al", "Al", "Al", "Al", "Al", "Al", "Al", "Al", "Sc", "Sc", "Sc", "Sc", "Sc", "Al", "Al", "Al", "Al", "Al", "Al", "Al", "Al", "Al", "Al", "Al", "Al", "Al", "Al", "Al", "Sc", "Sc", "Sc", "Sc", "Sc", "Al", "Al", "Al", "Al", "Al", "Al", "Al", "Al", "Al", "Al", "Al", "Al", "Al", "Al", "Al", "Sc", "Sc", "Sc", "Sc", "Sc"], "positions_angstrom": [[-3.292, 1.248, 5.5], [-7.804, 1.248, 5.5], [-12.317, 1.248, 5.5], [-16.83, 1.248, 5.5], [-6.672, 4.237, 5.5], [-11.185, 4.237, 5.5], [-15.697, 4.237, 5.5], [-5.54, 7.227, 5.5], [-10.052, 7.227, 5.5], [-8.937, -1.742, 5.5], [-13.449, -1.742, 5.5], [-15.744, -0.874, 6.389], [-5.586, 2.116, 6.389], [-10.099, 2.116, 6.389], [-14.612, 2.116, 6.389], [-4.454, 5.105, 6.389], [-8.967, 5.105, 6.389], [-13.479, 5.105, 6.389], [-17.992, 5.105, 6.389], [-7.834, 8.095, 6.389], [-6.719, -0.874, 6.389], [-11.231, -0.874, 6.389], [-20.293, 5.977, 7.295], [-4.507, -0.002, 7.295], [-9.02, -0.002, 7.295], [-13.532, -0.002, 7.295], [-3.375, 2.987, 7.295], [-7.887, 2.987, 7.295], [-12.4, 2.987, 7.295], [-16.912, 2.987, 7.295], [-6.755, 5.977, 7.295], [-11.268, 5.977, 7.295], [-15.78, 5.977, 7.295], [-2.243, 0.85, 8.276], [-6.755, 0.85, 8.276], [-11.268, 0.85, 8.276], [-15.78, 0.85, 8.276], [-5.623, 3.839, 8.276], [-10.136, 3.839, 8.276], [-14.648, 3.839, 8.276], [-4.491, 6.829, 8.276], [-9.003, 6.829, 8.276], [-13.516, 6.829, 8.276], [-12.4, -2.14, 8.276], [-14.654, -1.287, 9.281], [-4.496, 1.703, 9.281], [-9.009, 1.703, 9.281], [-13.521, 1.703, 9.281], [-3.364, 4.692, 9.281], [-7.876, 4.692, 9.281], [-12.389, 4.692, 9.281], [-16.902, 4.692, 9.281], [-6.744, 7.682, 9.281], [-11.257, 7.682, 9.281], [-10.141, -1.287, 9.281], [-2.252, 2.561, 10.301], [-6.765, 2.55, 10.274], [-11.276, 2.573, 10.27], [-15.789, 2.541, 10.251], [-5.633, 5.545, 10.239], [-10.142, 5.568, 10.278], [-14.671, 5.555, 10.276], [-19.159, 5.57, 10.274], [-3.381, -0.421, 10.287], [-7.901, -0.429, 10.286], [-12.412, -0.424, 10.293], [-1.099, 0.433, 11.228], [-5.628, 0.425, 11.264], [-10.139, 0.434, 11.249], [-14.64, 0.436, 11.276], [-4.503, 3.389, 11.204], [-9.01, 3.415, 11.196], [-13.544, 3.393, 11.177], [-18.033, 3.403, 11.183], [-7.862, 6.413, 11.224], [-12.378, 6.408, 11.224], [-16.903, 6.418, 11.245], [-3.424, 1.308, 12.237], [-7.912, 1.275, 12.191], [-12.391, 1.355, 12.203], [-16.922, 1.292, 12.246], [-6.774, 4.29, 12.164], [-11.323, 4.312, 12.232], [-15.851, 4.227, 12.139], [-5.601, 7.248, 12.146], [-10.128, 7.277, 12.234], [-9.048, -1.707, 12.262], [-13.539, -1.682, 12.243], [-15.916, -0.878, 13.116], [-5.791, 2.22, 13.048], [-10.16, 2.232, 13.044], [-14.67, 2.177, 13.101], [-4.553, 5.115, 12.928], [-9.039, 5.102, 13.014], [-13.69, 5.062, 12.943], [-18.101, 5.13, 12.981], [-7.833, 8.1, 13.034], [-6.803, -0.881, 13.045], [-11.345, -0.787, 13.074], [-18.085, 6.386, 15.093], [-18.298, 12.166, 14.594], [-13.399, 9.204, 15.017], [-28.522, 12.27, 15.109], [-23.65, 9.152, 14.502], [-15.639, 7.664, 15.083], [-16.102, 13.624, 15.032], [-25.616, 7.542, 15.323], [-20.542, 4.768, 14.899], [-21.272, 10.22, 15.146], [-21.117, 13.832, 14.783], [-15.952, 10.598, 15.366], [-10.764, 7.795, 15.063], [-26.039, 10.866, 15.066], [-20.549, 7.549, 15.221], [-18.423, 9.304, 15.061], [-12.992, 6.187, 15.17], [-13.554, 12.103, 14.918], [-23.07, 6.282, 15.253], [-23.495, 12.256, 14.976], [-19.955, 9.184, 17.467], [-14.764, 6.176, 17.422], [-15.186, 12.171, 17.435], [-24.682, 6.204, 17.529], [-25.13, 12.191, 17.399], [-17.621, 10.677, 17.457], [-12.388, 7.697, 17.46], [-27.528, 10.671, 17.404], [-22.293, 7.703, 17.52], [-17.14, 4.723, 17.392], [-17.369, 7.716, 17.445], [-17.815, 13.63, 17.441], [-12.628, 10.733, 17.456], [-22.13, 4.688, 17.453], [-22.592, 10.782, 17.451], [-20.183, 12.172, 17.23], [-14.948, 9.15, 17.456], [-9.86, 6.194, 17.423], [-24.885, 9.221, 17.379], [-19.739, 6.151, 17.43], [-16.658, 9.197, 19.788], [-11.472, 6.208, 19.788], [-26.585, 9.197, 19.788], [-21.4, 6.208, 19.788], [-21.843, 12.187, 19.788], [-19.029, 7.702, 19.788], [-19.472, 13.681, 19.788], [-14.286, 10.692, 19.788], [-23.771, 4.713, 19.788], [-24.214, 10.692, 19.788], [-19.25, 10.692, 19.788], [-14.065, 7.702, 19.788], [-14.508, 13.681, 19.788], [-23.993, 7.702, 19.788], [-18.807, 4.713, 19.788], [-16.436, 6.208, 19.788], [-16.879, 12.187, 19.788], [-11.694, 9.197, 19.788], [-26.807, 12.187, 19.788], [-21.621, 9.197, 19.788], [-18.091, 6.208, 22.144], [-18.534, 12.187, 22.144], [-13.348, 9.197, 22.144], [-28.461, 12.187, 22.144], [-23.276, 9.197, 22.144], [-15.72, 7.702, 22.144], [-16.163, 13.681, 22.144], [-25.647, 7.702, 22.144], [-20.462, 4.713, 22.144], [-20.905, 10.692, 22.144], [-21.126, 13.681, 22.144], [-15.941, 10.692, 22.144], [-10.756, 7.702, 22.144], [-25.869, 10.692, 22.144], [-20.683, 7.702, 22.144], [-18.312, 9.197, 22.144], [-13.127, 6.208, 22.144], [-13.57, 12.187, 22.144], [-23.054, 6.208, 22.144], [-23.498, 12.187, 22.144]]}, "run_times": ["search of a film's placings with PET-MAD (179 atoms): 139 s on 16 vCPUs (Intel Xeon).", "r²SCAN+rVV10 relaxation of a slab, 5 runs (80 to 179 atoms): 45 to 388 s each on 16 vCPUs (AMD EPYC)."]}